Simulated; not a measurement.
{"formula": "Ag4SF", "space_group": "P-1", "property": "effective masses", "method": {"name": "r²SCAN without spin–orbit coupling or phonons, as the bare bands' conductivity masses, averaged over each edge's carriers at 300 K", "program": "The DFT code and BoltzTraP2 26.3.1"}, "notes": ["A carrier's mass is the harmonic mean over directions.", "The distance to the next band is the least at one k-point, among the states within 0.1 eV of the edge.", "Coordinates of k are in the reciprocal axes of the conventional cell.", "The remaining notes are on the crystal's structure and ground state.", "r²SCAN puts Cu's and Ag's filled d levels too high, so such a compound's gap is typically 0.6 to 1.1 eV too narrow, and can close."], "caution": "Some of these results are doubtful; see the notes after them.", "structure": {"cell": {"a": 6.094, "b": 6.18, "c": 6.79, "alpha": 64.32, "beta": 73.22, "gamma": 63.03}, "sites": [["Ag", "2i", 0.0236, 0.2287, 0.1114], ["Ag", "2i", 0.0691, 0.2339, 0.6889], ["Ag", "2i", 0.3118, 0.8361, 0.4829], ["Ag", "2i", 0.3629, 0.7828, 0.0147], ["S", "2i", 0.2783, 0.3002, 0.2865], ["F", "2i", 0.3477, 0.4232, 0.7201]], "relaxed_in": "r²SCAN", "starting_structure": "a calculated one from the Alexandria database"}, "values": {"electron_mass_mₑ": 0.42, "electron_masses_by_direction_mₑ": {"at 18° from [11−1]": 0.25, "at 12° from [1−10]": 0.42, "at 12° from [011]": 1.4}, "electron_density_of_states_mass_mₑ": 0.57, "effective_density_of_conduction_states_at_300_K_per_cm3": 1.1e+19, "conduction_bottom_at": "zone-boundary point k = (0, 0.5, 0.5)", "distance_to_the_next_conduction_band_eV": 1.52, "hole_mass_mₑ": 0.66, "hole_masses_by_direction_mₑ": {"at 11° from the normal to the ab plane": 0.48, "at 7° from [110]": 0.57, "at 11° from [1−10]": 1.5}, "hole_density_of_states_mass_mₑ": 0.73, "effective_density_of_valence_states_at_300_K_per_cm3": 1.6e+19, "valence_top_at": "zone-boundary point k = (0, 0.5, 0)", "distance_to_the_next_valence_band_eV": 1.07}, "ground_state": {"method": "r²SCAN", "program": "dft", "energy_above_hull_meV_per_atom": 29, "magnetic_order": "none"}, "notes_on_the_results": {"notes": ["The gap of these bands, 0.16 eV, is well under HSE06's with spin–orbit coupling, 0.46, so a light band's mass is probably too light."], "on_the_method": {"known_error": "These bands' gap is far from HSE06's, which our tests don't cover, and a light band's mass can then be off by a factor of two or more."}}, "run_times": {"this_property": ["r²SCAN single point with band energies, 5 runs (12 atoms, 120 k-points): from 14 s (bands at 148 k-points) to 23 s (bands at 320 k-points) on 16 vCPUs (AMD EPYC), summing to 88 s.", "BoltzTraP2, band interpolation and Boltzmann transport (12 atoms, 2 bands, 671 irreducible k-points): 10 s on 4 vCPUs (AMD EPYC).", "Together these used 24 vCPU-minutes."]}}